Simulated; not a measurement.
{"formula": "Y5As3", "space_group": "P6_3/mcm", "property": "magnetic ordering temperature, exchange couplings and magnons", "method": {"name": "r²SCAN linear response, with a classical Monte Carlo", "program": "The DFT code and UppASD 6.0.2"}, "notes": ["The spins are turned slightly, with all the electrons free to relax, and the energy is mapped on E = −Σ J e·e over pairs of unit vectors, so a positive J favours parallel spins.", "The model leaves out anisotropy, which can hold a collinear order against a small gain.", "The Curie–Weiss temperature is much rougher than an ordering temperature, and can have the wrong sign where couplings compete.", "A coupling's neighbours are the number of such pairs that an atom of its first site has, on average.", "An element's sites are numbered as they come in the structure."], "caution": "Some of these results are doubtful; see the notes after them.", "structure": {"cell": {"a": 8.51, "c": 6.111}, "sites": [["Y", "4d", "1/3", "2/3", 0], ["Y", "6g", 0.2512, 0, 0.25], ["As", "6g", 0.6152, 0, 0.25]], "relaxed_in": "r²SCAN", "starting_structure": "a calculated one from the Open Quantum Materials Database"}, "values": {"neel_temperature_K": null, "mean_field_temperature_K": null, "curie_weiss_temperature_K": 144, "model_keeps_the_order": false, "magnon_bandwidth_meV": null, "mean_spins_with_what_they_induce_μB": {"Y1": 0.59}, "chief_couplings": [{"pair": "Y1–Y1", "distance_Å": 3.06, "neighbours": 2, "spins": "parallel", "J_meV": 15.4}, {"pair": "Y1–Y1", "distance_Å": 4.91, "neighbours": 3, "spins": "opposed", "J_meV": -1.2}, {"pair": "Y1–Y1", "distance_Å": 5.79, "neighbours": 6, "spins": "opposed", "J_meV": 0.9}, {"pair": "Y1–Y1", "distance_Å": 6.11, "neighbours": 2, "spins": "parallel", "J_meV": 3.8}, {"pair": "Y1–Y1", "distance_Å": 7.84, "neighbours": 6, "spins": "opposed", "J_meV": -0.42}, {"pair": "Y1–Y1", "distance_Å": 9.04, "neighbours": 12, "spins": "parallel", "J_meV": 0.6}, {"pair": "Y1–Y1", "distance_Å": 9.17, "neighbours": 2, "spins": "parallel", "J_meV": -1.1}]}, "ground_state": {"method": "r²SCAN", "program": "dft", "energy_above_hull_meV_per_atom": 105, "magnetic_order": "antiferromagnetic", "kind_of_order_is_decided_in_this_method": false}, "notes_on_the_results": {"notes": ["No d or f shell in it has a moment of over 0.25 μB, so the model takes the atoms with the largest moments for its spins. Such moments needn't act as rigid spins, so its temperatures may be far off.", "In this calculation it is a metal.", "All of one atom's couplings add up to: Y1 +36.4 meV. In such a sum each counts as positive where it favours this order. The model fades them out between 12 and 24 Å, and each sum is of the faded ones, though the chief couplings are given whole. Couplings that aren't listed change these sums markedly. In the model, parallel spins lie 0.43 meV per spin below this order, with the structure held.", "Cooled in UppASD, the model ends in another collinear order, 0.43 meV per spin below this order. That gain is 2.3% of the cooled state's energy. In that state the Y1–Y1 pairs at 4.91 Å that are opposed in this order have a mean cosine of +1.00, and the Y1–Y1 pairs at 5.79 Å that are opposed in this order have a mean cosine of +1.00.", "In a classical Monte Carlo (UppASD) the cooled state orders at 51 K, against 144 K in mean field. Since that state isn't the collinear order that was calculated, neither of its temperatures is given as a value. Couplings from small turns may not hold so far from the calculated order, so they suggest only that turning some spins would lower it. Moments this small change their size as they turn, which the model leaves out, so the temperatures may be wrong by a factor of two or more.", "The response is on a k-mesh of 288 points, with a smearing of 0.1 eV.", "A metal's distant couplings converge slowly. In our test on 142 metals of up to 16 atoms, by the force theorem, a k-mesh 1.5 times as fine, with the couplings faded out by 36 Å, changed the mean-field temperature by a median 1%. It changed those stiffnesses and magnon speeds that we would give as values by a median 3%, and one in ten by over 14%, and it reversed the order's stability against small turns in 9 of the metals.", "The remaining notes are on the crystal's structure and ground state.", "Another structure of this formula, one built by analogy with a form of Y₅Sb₃, in space group Pnma, lies 6 meV per atom below the crystal.", "The magnetic order is undecided, since the lowest states are too close to rank with confidence. DFT often gives a metal weak moments that the real one lacks, so this one's may not be real."]}, "run_times": {"this_property": ["r²SCAN single point (16 atoms, 80 k-points, spin-polarised, light settings): 23 s on 4 vCPUs (Intel Xeon).", "r²SCAN single point with exchange couplings (16 atoms, 288 k-points, spin-polarised): 25 min on 16 vCPUs (Intel Xeon).", "UppASD, classical Heisenberg Monte Carlo temperature scan with the model's ground state (4 spins and 1,222 couplings per cell, supercells of some thousands of spins): 14 min on 2 vCPUs (AMD EPYC).", "Together these used 7.2 vCPU-hours."]}}